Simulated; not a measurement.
{"formula": "Ba2In4GaAl3", "space_group": "P-4m2", "property": "relaxed structure and formation energy", "method": {"name": "r²SCAN", "program": "our DFT code", "known_error": "On alloys and other crystals with few anions or none in our tests, it missed measured formation enthalpies by 0.05 eV per atom and volumes by 1.5% on average. Its competing phases and elements may have used any of our builds. Put on one zero, their energies agreed within 0.13 meV per atom in nine of ten, but about one magnetic run in fifty ended in another state."}, "notes": ["A learned potential took the relaxation's first steps, and DFT finished it. No distortion of lower symmetry was looked for, except any that an order of spins or orbitals brings, so the crystal may be unstable against one.", "The hull is built from a list of measured and predicted phases of these elements, in the same method. Most of those were relaxed by a learned potential and then loosely by DFT, which in a few left the potential's cell as it was.", "The states at the Fermi level are averaged over about 0.1 eV.", "A label such as In1 counts that element's sites, in the structure's order.", "Our list of phases has no other structure of this formula, so none was compared."], "values": {"formation_energy_eV_per_atom": -0.401, "energy_above_hull_meV_per_atom": 37, "cohesive_energy_eV_per_atom": 3.13, "band_gap_eV": 0.0, "states_at_fermi_level_per_eV_per_atom": 0.25, "unenhanced_sommerfeld_coefficient_mJ_per_K2_per_mol_of_atoms": 0.59, "density_g_per_cm3": 5.51, "volume_Å3_per_atom": 26.67, "magnetic_order": "none", "dimensions_of_bonding": 3, "is_polar": false, "nearest_neighbours_Å": {"In–Al": 2.74, "In–Ga": 2.83, "Ba–In": 3.65}, "neighbours": {"Ba": "8 In (4 at 3.65 and 4 at 3.79 Å), 6 Al (4 at 3.67 and 2 at 3.72 Å) and 2 Ga at 3.72 Å", "In1 and In2": "4 Al at 2.86 Å, 4 In at 3.40 Å and 4 Ba at 3.79 Å [distorted cuboctahedron]", "In3": "3 Al (1 at 2.74 and 2 at 2.83 Å), 2 Ga at 2.83 Å and 4 Ba at 3.65 Å", "Ga": "4 In at 2.83 Å, 4 Al at 3.40 Å and 4 Ba at 3.72 Å", "Al1": "4 In at 2.83 Å, 4 Ga at 3.40 Å and 4 Ba at 3.72 Å", "Al2": "5 In (1 at 2.74 and 4 at 2.86 Å) and 4 Ba at 3.67 Å"}, "lowest_mixture_of_other_formulas": [{"formula": "BaIn4", "space_group": "I4/mmm", "share_of_atoms": 0.5, "formation_energy_eV_per_atom": -0.513, "structure_is_from": "the Materials Project"}, {"formula": "BaGaAl3", "space_group": "I4mm", "share_of_atoms": 0.5, "formation_energy_eV_per_atom": -0.362, "structure_is_from": "Alexandria"}], "energy_above_that_mixture_meV_per_atom": 37}, "structure": {"cell": {"a": 4.804, "c": 11.556}, "sites": [["Ba", "2g", 0, 0.5, 0.2541], ["In", "1a", 0, 0, 0], ["In", "1b", 0.5, 0.5, 0], ["In", "2g", 0, 0.5, 0.6293], ["Ga", "1c", 0.5, 0.5, 0.5], ["Al", "1d", 0, 0, 0.5], ["Al", "2g", 0, 0.5, 0.8663]], "relaxed_in": "r²SCAN", "before_relaxation": {"source": "a calculated one from the Alexandria database", "space_group": "P-4m2", "cell": {"a": 4.822, "c": 11.698}, "sites": [["Ba", "2g", 0, 0.5, 0.2542], ["In", "1a", 0, 0, 0], ["In", "1b", 0.5, 0.5, 0], ["In", "2g", 0, 0.5, 0.6293], ["Ga", "1c", 0.5, 0.5, 0.5], ["Al", "1d", 0, 0, 0.5], ["Al", "2g", 0, 0.5, 0.8661]]}}, "repeats": [{"of": "relaxation and ground state", "report": ["VASP relaxed Ba₂In₄GaAl₃ again in r²SCAN, from our DFT code's structure but with its own starting spins, with VASP's own PAW files and energies of the elements. Our DFT code's values are in brackets.", "It has space group P-4m2, with a = 4.801 Å (4.804 Å), c = 11.586 Å (11.556 Å), and no atom shifted by more than 0.004 Å within the cell.", "Formation energy: −0.399 eV per atom (−0.401).", "Volume: 26.71 Å³ per atom (26.67).", "Gap: 0.00 eV (0.00)."], "run_times": {"this_calculation": ["The learned potential PET-OMat, finite-difference Hessian to precondition DFT's relaxation, 2 runs (10 atoms): 12 s each on 4 vCPUs (AMD EPYC)."]}}], "notes_on_the_results": {"notes": ["The formation energy is relative to bcc Ba, tetragonal In, α-Ga and fcc Al.", "No moments survive from a start with parallel spins.", "Its electrons could fill whole bands, but these overlap the next by at least 0.84 eV."]}, "run_times": {"relaxation_and_ground_state": ["The learned potential PET-MAD, first guess at the structure, which DFT may not use (10 atoms): 14 s on 4 vCPUs (AMD EPYC).", "Our DFT code, r²SCAN single point, 4 runs (10 atoms): from 10 s (128 k-points, light settings) to 20 s (384 k-points) on 4 vCPUs (AMD EPYC), summing to 60 s.", "Our DFT code, r²SCAN relaxation, 2 runs (10 atoms): 12 s (384 k-points, 3 steps) and 15 s (144 k-points, 6 steps) on 16 vCPUs (AMD EPYC).", "Our DFT code, r²SCAN single point with band energies (10 atoms, 192 k-points, bands at 104 k-points): 13 s on 16 vCPUs (AMD EPYC).", "Together these used 16 vCPU-minutes."]}}